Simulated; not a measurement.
{"formula": "Tl2MnNp2S6", "space_group": "C2/m", "property": "magnetic ordering temperature, exchange couplings and magnons", "method": {"name": "r²SCAN linear response, with a classical Monte Carlo", "program": "The DFT code and UppASD 6.0.2", "known_error": "On insulators it came within a fifth of the measured ordering temperature for 10 of 16 in our first test, but within a quarter for only 3 of 11 in a second, where it gave 0.5 to 5 times the measured one."}, "notes": ["These values belong to the calculated collinear order, which may well not be the real one, and another order would have others.", "The spins are turned slightly, with all the electrons free to relax, and the energy is mapped on E = −Σ J e·e over pairs of unit vectors, so a positive J favours parallel spins.", "The response is on a k-mesh of 60 points, with 232 empty bands and a smearing of 0.05 eV.", "The Curie–Weiss temperature is much rougher than an ordering temperature, and can have the wrong sign where couplings compete.", "For Cr, Mn, Fe and Ni, r²SCAN's couplings are about 1.1 to 1.7 times too strong (judging by Alaei et al., arXiv:2504.15764). Classical spins order too low, which partly hides that in the temperature.", "The remaining notes are on the crystal's structure and ground state.", "A partly filled 5f shell has several states in r²SCAN, and a calculation can end in one that is up to 0.1 eV per atom above the lowest, with another gap and another ranking of the magnetic orders.", "The ground state's moments on neptunium are the spins alone, without the orbital moments that spin–orbit coupling brings. The real moments on neptunium, and their order, may be quite different, or they may vanish.", "r²SCAN puts the filled 5f levels of neptunium too high and the empty ones too low, so the real gap may be much wider than r²SCAN's.", "r²SCAN+rVV10 can choose the wrong magnetic order, or give one to a crystal that really has none."], "caution": "Some of these results are doubtful; see the notes after them.", "structure": {"cell": {"a": 6.754, "b": 11.692, "c": 7.806, "beta": 106.55}, "sites": [["Tl", "4g", 0, 0.1655, 0], ["Mn", "2c", 0, 0, 0.5], ["Np", "4h", 0, 0.3337, 0.5], ["S", "4i", 0.2581, 0, 0.3092], ["S", "8j", 0.2297, 0.1657, 0.6958]], "relaxed_in": "r²SCAN+rVV10", "starting_structure": "a calculated one from the Alexandria database"}, "values": {"neel_temperature_K": null}, "ground_state": {"method": "r²SCAN+rVV10", "program": "dft", "energy_above_hull_meV_per_atom": 56, "magnetic_order": "antiferromagnetic"}, "notes_on_the_results": {"notes": ["Because of the f moments of Np, none of the figures below is given as a value.", "In this calculation it is an insulator. Its spins are Mn 4.88 and Np 2.98 μB, with what they induce around them. Spin–orbit coupling is left out, and the functional describes the f moments of Np badly, so what follows may be far from the truth.", "The chief couplings in meV, each with the first atom's number of such neighbours and how their spins lie: Mn–Np +0.42 (2 at 3.90 Å, parallel), −0.37 (2 at 3.90 Å, opposed), −0.24 (2 at 3.90 Å, opposed), +0.75 (6 at 7.80 Å, parallel); Np–Np +4.22 (2 at 3.90 Å, opposed), +2.88 (1 at 3.90 Å, parallel), +0.20 (2 at 6.75 Å, parallel), −0.15 (2 at 6.75 Å, opposed), −0.05 (2 at 6.75 Å, opposed), −0.12 to +0.10 (7 at 7.81 Å, 14% opposed); Mn–Mn +0.17 (2 at 6.75 Å, opposed), +0.08 (4 at 6.75 Å, half opposed). They are chosen by strength, number and nearness, and the strongest left out is Mn–Np +0.36 (4 at 11.71 Å, opposed).", "All of one atom's couplings add up to: Mn +5.52, Np −1.66 meV. In such a sum each counts as positive where it favours this order. The model fades them out between 7 and 14 Å, and each sum is of the faded ones, though the chief couplings are given whole. Pairs that the crystal's symmetry relates have different couplings in this order, which no Heisenberg model on a rigid lattice would give. The couplings are therefore averaged, and then add up to: Mn +4.20, Np −1.44 meV. In the model, parallel spins lie 5.2 meV per spin below this order, with the structure held.", "Cooled in UppASD, the model ends in another collinear order, 5.2 meV per spin below this order. That gain is 95.9% of the cooled state's energy. In that state the Np–Np pairs at 3.90 Å that are opposed in this order have a mean cosine of +1.00, and the Mn–Np pairs at 3.90 Å that are opposed in this order have a mean cosine of +1.00. That is for the averaged couplings. With those that were calculated, a small turn lowers this order's energy markedly, so a canted state or another order may lie lower.", "In a classical Monte Carlo (UppASD) the cooled state orders at 27 K, against 47 K in mean field. That state isn't the collinear order that was calculated. Couplings from small turns may not hold so far from the calculated order, so they suggest only that turning some spins would lower it. In one direction its order has next to no stiffness, since its layers or chains are hardly coupled or since couplings cancel, and a lone layer or chain of such spins never quite orders. So the Monte Carlo's figure is only an estimate: the temperature at which the order spreads across the finite sample that was simulated, or across one of its layers. Whether and where the real crystal orders would depend on its anisotropy and on quantum fluctuations, which are left out. The Curie–Weiss temperature is +33 K for these classical spins.", "In our tests this response put near neighbours' couplings up to about 4 meV too far in favour of the order that it started from. With couplings as weak as these, that can decide whether the order is stable, and raise its temperature and its magnons' energies and speeds.", "With the same couplings, quantum spins that all had one S would have mean-field and Curie–Weiss temperatures (S + 1)/S times as large as these classical ones. But the model's moments differ in size, and if the real spins do too, no such factor holds."]}, "run_times": {"this_property": ["r²SCAN single point (22 atoms, 32 k-points, spin-polarised, light settings): 3.0 min on 16 vCPUs (Intel Xeon).", "r²SCAN single point with exchange couplings (22 atoms, 60 k-points, spin-polarised): 28 min on 32 vCPUs (Intel Xeon).", "UppASD, classical Heisenberg Monte Carlo temperature scan with the model's ground state (6 spins and 306 couplings per cell, supercells of some thousands of spins): 24 s on 16 vCPUs (AMD EPYC).", "Together these used 16 vCPU-hours."]}}